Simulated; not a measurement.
{"formula": "FeCO3", "space_group": "C2/c", "property": "altermagnetism and spin splitting", "method": {"name": "r²SCAN+U (U = 2.5 eV on Fe)", "program": "dft", "known_error": "Its classing of a given order agreed with a second analysis for all 137 antiferromagnets in our tests, so it is as sure as the calculated order and structure."}, "notes": ["These values belong to the calculated collinear order, which may well not be the real one, and another order would have others.", "The remaining notes are on the crystal's structure and ground state.", "In our tests on oxides, the gap in r²SCAN with a U missed measured ones by 0.5 eV on average, and was about as often too wide as too narrow.", "r²SCAN+U can choose the wrong magnetic order, or give one to a crystal that really has none.", "With a U, an order of the d orbitals can distort a crystal far more than it really does."], "caution": "Some of these results are doubtful; see the notes after them.", "structure": {"cell": {"a": 8.066, "b": 4.749, "c": 5.763, "beta": 117.32}, "sites": [["Fe", "4c", 0.25, 0.25, 0], ["C", "4e", 0, 0.2458, 0.25], ["O", "4e", 0, 0.9754, 0.25], ["O", "8f", 0.1369, 0.3813, 0.2464]], "relaxed_in": "r²SCAN+U (U = 2.5 eV on Fe)", "starting_structure": "a measured one from the Crystallography Open Database"}, "values": {"is_altermagnet": false, "largest_spin_moment_within_a_sphere_μB": 3.49, "best_other_order_less_best_altermagnet_meV_per_magnetic_atom": null}, "measured": ["Measured on FeCO3 (calcite type, R-3c): ordered moment 5 μB (for Fe, neutron diffraction)."], "ground_state": {"method": "r²SCAN+U", "program": "dft", "energy_above_hull_meV_per_atom": 0, "magnetic_order": "antiferromagnetic"}, "notes_on_the_results": {"notes": ["In the calculated order, spins are opposed in 2/3 of the Fe–Fe pairs at 3.73 Å and in all at 4.68 Å. The real crystal's pattern can be another.", "It isn't an altermagnet, since a translation takes one spin's atoms to the other's, which makes the two spins' bands the same at every k-point. Of the orders that were searched, the best altermagnet lies within 0.5 meV per Fe of it, which is too close to rank. That compares the best order of each sort on the structure and k-points of the search's rougher runs, and so leaves out what each gains by relaxing.", "The remaining notes are on the crystal's structure and ground state.", "The crystal's relaxation began in space group R-3c with 10 atoms in the primitive cell, and didn't keep that symmetry."]}}